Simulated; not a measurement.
{"formula": "NaFeCl4", "space_group": "P2_12_12_1", "property": "altermagnetism and spin splitting", "method": {"name": "r²SCAN+U+rVV10 (U = 2.5 eV on Fe)", "program": "dft", "known_error": "Its classing of a given order agreed with a second analysis for all 137 antiferromagnets in our tests, and r²SCAN overstated the largest splitting by 40% in the one metal that we set against photoemission (Yang et al., arXiv:2405.12575)."}, "notes": ["A mean splitting is over a k-mesh with points where symmetry allows no splitting, which in our tests made it typically 5% too low, and can hide most of a small one.", "The remaining notes are on the crystal's structure and ground state.", "In our tests on five chlorides and bromides, the gap in r²SCAN with a U was up to 1.5 eV too narrow.", "r²SCAN+U+rVV10 can choose the wrong magnetic order, or give one to a crystal that really has none."], "caution": "The crystal's structure or ground state is in some doubt; see the notes after the results.", "structure": {"cell": {"a": 6.182, "b": 9.68, "c": 10.032}, "sites": [["Na", "4a", 0.0566, 0.0398, 0.1346], ["Fe", "4a", 0.0304, 0.7389, 0.7878], ["Cl", "4a", 0.14, 0.5586, 0.9034], ["Cl", "4a", 0.1695, 0.7327, 0.5849], ["Cl", "4a", 0.1732, 0.9277, 0.8786], ["Cl", "4a", 0.1715, 0.7572, 0.2137]], "relaxed_in": "r²SCAN+U+rVV10 (U = 2.5 eV on Fe)", "starting_structure": "a measured one from the Crystallography Open Database"}, "values": {"is_altermagnet": true, "largest_spin_moment_within_a_sphere_μB": 3.91, "wave_type": "d", "mean_splitting_in_the_top_1_eV_of_filled_states_eV": 0.009, "mean_splitting_in_the_bottom_1_eV_of_empty_states_eV": 0.0, "largest_splitting_in_those_filled_states_eV": 0.096, "is_clearly_below_other_sorts_of_order": true, "best_other_order_less_best_altermagnet_meV_per_magnetic_atom": 1.0}, "ground_state": {"method": "r²SCAN+U+rVV10", "program": "dft", "energy_above_hull_meV_per_atom": 12, "magnetic_order": "antiferromagnetic"}, "notes_on_the_results": {"notes": ["In the calculated order, spins are parallel out to 4.91 Å, and opposed in all of the Fe–Fe pairs at 5.27 Å and in none at 6.18 Å. The real crystal's pattern can be another.", "It is an altermagnet, of d-wave type. No translation or inversion takes one spin's atoms to the other's, but a twofold screw rotation does. So the two spins' bands are split, with a sign that changes across two surfaces through Γ. Of the orders that were searched, the best that isn't an altermagnet lies 1 meV per Fe higher. That compares the best order of each sort on the structure and k-points of the search's rougher runs, and so leaves out what each gains by relaxing. An order that alternates from cell to cell is no altermagnet. For each of the 7 distinct ways to double the cell, the one that is most like this order was also run, with no atom moved from this order's own relaxed structure. The lowest of those, which alternates across the (010) planes, lies 1.4 meV per Fe higher. The energy that is given for the best other order counts the lowest of the doubled cells too.", "The splittings leave out spin–orbit coupling, and are between each band and the same band of the other spin at its k-point. The largest splitting found in the top 1 eV of the filled states is 0.096 eV, between −0.72 and −0.63 eV from the valence top, at a point near k = (0.2, 0, 0.33). Bands are paired in order of energy, which understates a splitting where they cross. Here k is in the reciprocal axes of the conventional cell.", "The remaining notes are on the crystal's structure and ground state.", "Its volume ends 5% smaller than in the measured structure from which it began, which is beyond the usual error."]}, "run_times": {"this_property": ["r²SCAN+U+rVV10 single point, 8 runs (spin-polarised): from 38 s (24 atoms, 64 k-points) to 84 s (48 atoms, 32 k-points) on 16 vCPUs (AMD EPYC), summing to 8.6 min."]}}